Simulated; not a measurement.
{"step": "AlH(hfac)* → AlH* + hfac*", "abbreviations": {"hfac": "hexafluoroacetylacetonate, C5HO2F6"}, "face": "Cu(111)", "about": "Part of a network of reactions for the thermal atomic layer deposition of Cu on itself. The slab was cut from the crystal at rev-vdW-DF2's lattice (a = 3.608 Å), and is 6.2 Å thick, with its lowest 50% of atoms held. In rev-vdW-DF2's tests of this slab with Cl, CO and an adatom, a finer k-mesh than the energies' moved an energy of adsorption by up to 0.02 eV (1.4%), a wider cell (where the site was the same) by 0.03 eV (2.2%), and more held layers by 0.04 eV (3.0%), where the percentages are of those energies' mean size.", "method": "Plane-wave PAW DFT in our DFT code. rev-vdW-DF2 made the structures and vibrations, from starts that learned potentials proposed, and r²SCAN+rVV10, optB88-vdW and RPBE are single points on those structures. optB88-vdW is close kin to rev-vdW-DF2, so their agreement shows little, and RPBE has no dispersion, so it binds large fragments too weakly. A star marks what is adsorbed. Each fragment is alone in its cell on a clean face, where a film that grows is crowded and rough. Energies are electronic, with no zero-point energy unless they say so. The slab is Cu100, with its lowest 50 atoms held, in a cell of 1.41 nm² by 25 Å, with a dipole correction. Its k-mesh is 2×2 shifted for structures and 3×3 shifted for energies, which are extrapolated from a Gaussian smearing of 0.2 eV. Each energy had a search for lower electronic states. rev-vdW-DF2's also tested for a magnet, and the other methods have spin only where it found one. Wavenumbers are with the slab held still, so by the reduced mass the stretch of a bond to one of its atoms is too low, by up to about half where that atom is much the lighter. Reactants and products are each at their lowest found, and apart, from runs that aren't among those timed here. Atoms count as bonded within 1.22 times the sum of their covalent radii plus 0.1 Å, and hollows of different stacking aren't told apart.", "search": "The learned potential PET-MAD began 32 scans, and refined the lowest, which it also tried at 24 other places. Another learned potential climbed from 32 copies of the lowest tops. DFT tried 3 of the lowest paths, and a lower one may exist. Moves between sites and conformers are taken to be faster than the step. One calculator jumped between all these structures, which is the likely cause of any warning on its trajectory's energy.", "known_errors": ["Against 15 barriers of small molecules on Ru, Rh, Ir and NiAl, derived from measurements (three are those of functionals that match molecular beams, one of them RPBE), the mean absolute error was 0.41 eV (46% of the mean size) in rev-vdW-DF2, 0.50 (55%) in r²SCAN+rVV10, 0.35 (39%) in optB88-vdW and 0.16 (18%) in RPBE. On average rev-vdW-DF2 put the 7 from the gas 0.56 eV (77%) too low, the 5 splittings on the surface 0.29 eV (31%) too low and the 3 recombinations 0.28 eV (22%) too high. In rev-vdW-DF2, 29 differences between them of over 0.2 eV (0.87 on average) were 58% off, and 86% had the right sign. So rev-vdW-DF2 missed our pass mark (0.2 eV and 25%, with differences under 50% off and 85% right in sign). RPBE met it. Trends between faces are barely tested. No measured case had a halogen, a precursor or a large ligand, or was on Mo or a silicide.", "In all 26 whole reactions that were checked against tabulated enthalpies (of metal halides, carbonyls and RuO₄), all four methods put the way from the gaseous precursor to the film too far uphill, by a mean 1.6 to 1.9 eV a molecule (47% to 57% of the mean size). Their spread doesn't show this error, and how it's shared among the steps is unknown.", "A random 162 steps were searched again on PET-MAD alone, about three times as hard and from another seed. In rev-vdW-DF2 its top was over 0.1 eV lower (about 14% of a typical barrier) in 24, and that much higher in 11. Only 10 of the lower ones were converged saddles that lead to the products, and those were at most 0.5 eV lower.", "As a test of the program alone, VASP made r²SCAN+rVV10 single points on the same structures for 1099 steps of smaller fragments without spin. Its barriers differed from our DFT code's by a mean 0.004 eV (0.6% of their mean size), and by at most 0.03."], "outcome": "The top is a saddle that was converged on DFT's forces, with a negative curvature along its mode. DFT relaxations from its two sides gave the structures before and after it. Those could stop at 0.05 eV/Å, so either may be a shelf and no true minimum.", "top_above_the_reactants_eV": {"rev-vdW-DF2": 2.5, "r²SCAN+rVV10": 2.28, "optB88-vdW": 2.52, "RPBE": 3.44, "range": "1.16 eV, 43% of their mean size (0.24 eV without RPBE)"}, "reaction_energy_eV": {"rev-vdW-DF2": 1.85, "r²SCAN+rVV10": 1.71, "optB88-vdW": 1.82, "RPBE": 2.25, "range": "0.54 eV, 28% of their mean size (0.14 eV without RPBE)", "signs": "agree"}, "rates": {"about": "By transition-state theory, at kT/h over the highest in free energy of the top and the two sides, with no tunnelling, diffusion or count of equivalent paths. Where two fragments meet, a constant is per site, and is to be multiplied by both coverages. The adsorbate's atoms vibrate harmonically on a rigid slab, with imaginary modes and those under 50 cm⁻¹ raised to that, which understates the entropy of what is loosely bound.", "°C": [200, 300, 400], "forward": {"rev-vdW-DF2_zero_point_change_to_the_top_eV": -0.11, "rev-vdW-DF2_prefactor_over_the_top_at_300_°C_per_s": "2.9e+12", "log10_rate_constant_per_s": {"rev-vdW-DF2": [-13.1, -8.6, -5.4], "r²SCAN+rVV10": [-10.8, -6.7, -3.8], "optB88-vdW": [-13.3, -8.7, -5.5], "RPBE": [-23.1, -16.9, -12.4], "range": [12.3, 10.2, 8.6], "range_without_RPBE": [2.5, 2.0, 1.7]}}, "backward": {"rev-vdW-DF2_zero_point_change_to_the_top_eV": -0.04, "rev-vdW-DF2_prefactor_over_the_top_at_300_°C_per_s": "2.9e+11", "log10_rate_constant_per_s": {"rev-vdW-DF2": [5.0, 6.1, 6.9], "r²SCAN+rVV10": [5.8, 6.8, 7.5], "optB88-vdW": [4.5, 5.7, 6.6], "RPBE": [-0.8, 1.4, 2.9], "range": [6.6, 5.4, 4.6], "range_without_RPBE": [1.3, 1.1, 0.9]}}}, "in_rev-vdW-DF2": {"apart": {"AlH(hfac)*": "Al to 3 Cu; H to 1 Cu", "AlH*": "Al to 3 Cu", "hfac*": "O to 2 Cu (×2)"}, "along_the_path": {"before": {"eV_against_the_top_on_the_structures_mesh": -0.87, "parting_Al1–O8_Å": 1.84, "bonded": "Al to 3 Cu; O to 1 Cu (×2); C to 1 Cu"}, "top": {"eV_against_the_top_on_the_structures_mesh": 0.0, "parting_Al1–O8_Å": 4.12, "bonded": "Al to 3 Cu; O to 1 Cu; C to 1 Cu; O to 2 Cu"}, "after": {"eV_against_the_top_on_the_structures_mesh": -0.22, "parting_Al1–O8_Å": 5.39, "bonded": "Al to 3 Cu; O to 1 Cu; C to 1 Cu (×2); O to 2 Cu"}}, "at_the_top": {"bonds_to_the_slab_Å": {"Al1–Cu(s)": [2.36, 2.4, 2.56], "O3–Cu(s)": [2.01], "C7–Cu(s)": [2.04], "O8–Cu(s)": [2.04, 2.15]}, "own_bonds_Å": {"Al1–H2": 1.58, "O3–C4": 1.27, "C4–C5": 1.41, "C5–C7": 1.5, "C7–O8": 1.36, "C7–C9": 1.54, "C9–F10": 1.36, "C9–F11": 1.36, "C9–F12": 1.35, "C4–C13": 1.55, "C13–F14": 1.34, "C13–F15": 1.38, "C13–F16": 1.35}, "bader_charge_e": -0.27, "bader_charges_e": {"Al1": 1.68, "O3": -1.11, "C4": 0.82, "C5": -0.19, "C7": 0.49, "O8": -1.03, "C9": 1.72, "F10": -0.61, "F11": -0.65, "F12": -0.64, "C13": 1.73, "F14": -0.62, "F15": -0.64, "F16": -0.63}, "work_function_eV": {"clean": 5.04, "with_it": 5.35}, "d_band_centre_of_the_bonded_atoms_when_clean_eV": -2.45, "largest_move_of_a_slab_atom_Å": 0.17, "wavenumbers_cm-1": "41i 27 42 50 51 57 64 105 117 138 142 161 206 222 257 283 298 309 336 378 417 438 447 475 492 496 541 556 586 631 685 698 738 809 871 981 1014 1035 1084 1094 1123 1145 1158 1203 1381 1462 1893 2989", "structure_Å": "Al1 0.00 0.00 1.89; H2 -0.33 -0.03 3.44; O3 4.25 -0.58 2.06; C4 3.19 -0.77 2.72; C5 2.19 -1.74 2.49; H6 1.38 -1.77 3.24; C7 2.49 -3.11 1.95; O8 1.40 -3.86 1.63; C9 3.42 -3.88 2.91; F10 2.86 -3.96 4.14; F11 3.63 -5.17 2.51; F12 4.63 -3.30 3.05; C13 2.95 0.27 3.84; F14 4.11 0.73 4.33; F15 2.26 1.35 3.34; F16 2.22 -0.22 4.87; Cu(s) 1.67 -0.88 0.15; Cu(s) 0.47 1.35 -0.03; Cu(s) -0.90 -0.93 -0.09; Cu(s) 4.34 -0.87 0.08; Cu(s) 3.10 -3.08 0.00; Cu(s) 1.70 -5.33 0.08; Cu(s) 0.34 -3.10 0.06"}}, "notes": ["Whatever has over nine atoms other than H is in a wider cell than the rest. Each energy is taken against its own cell's clean slab."], "run_times": ["a search for a fragment's poses with the learned potential PET-MAD (116 atoms): 1,650 s on 16 vCPUs (AMD EPYC).", "a search for a step's saddles with the learned potential PET-MAD (116 atoms): 3,484 s on 16 vCPUs (Intel Xeon).", "rev-vdW-DF2 search for a saddle and its ends in our DFT code, with the learned potential PET-MAD choosing the steps, 2 runs (116 atoms): 813 to 3,457 s each on 16 vCPUs (AMD EPYC).", "rev-vdW-DF2 relaxation of a slab in our DFT code (100 atoms): 52 s on 16 vCPUs (AMD EPYC).", "rev-vdW-DF2 single point on a slab in our DFT code, with a search for lower electronic states, 3 runs (100 to 116 atoms): 39 to 818 s each on 16 vCPUs (AMD EPYC, Intel Xeon).", "r²SCAN+rVV10 single point on a slab in our DFT code, with a search for lower electronic states, 2 runs (100 to 116 atoms): 264 to 466 s each on 16 vCPUs (AMD EPYC).", "optB88-vdW single point on a slab in our DFT code, with a search for lower electronic states, 2 runs (100 to 116 atoms): 194 to 478 s each on 16 vCPUs (Intel Xeon).", "RPBE single point on a slab in our DFT code, with a search for lower electronic states, 2 runs (100 to 116 atoms): 118 s each on 16 vCPUs (Intel Xeon).", "searches for saddles and their ends with a learned potential, and not DFT (116 atoms): 59 s on one shared H100.", "rev-vdW-DF2 force constants of an adsorbate by finite differences in our DFT code, 3 runs (116 atoms): 1,055 to 2,300 s each on 16 vCPUs (AMD EPYC, Intel Xeon)."]}